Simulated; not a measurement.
{"series": "Al(C2H5)(dmap)* → Al(dmap)* + C2H5* (dmap is 1-dimethylamino-2-propoxide, C5H12NO), on the clean faces of conductors", "what_changes": "the face", "about": "These values are gathered from the members' own records, and the series may have further members that aren't given here. A pair of members is compared in the methods that have both. The methods disagree on it if two put it in opposite orders, each by more than any stated margin, and it's otherwise too close to tell if one is within that margin. Signs are counted likewise. A percentage is null where the mean size is within the margin. Agreement between methods doesn't show that they're right.", "quantities": [{"quantity": "the reaction's energy, in eV", "methods_and_checks": ["Plane-wave PAW DFT. rev-vdW-DF2 made the structures and vibrations, from starts that learned potentials proposed, and r²SCAN+rVV10, optB88-vdW and RPBE are single points on those structures. optB88-vdW is close kin to rev-vdW-DF2, so their agreement shows little, and RPBE has no dispersion, so it binds large fragments too weakly. A star marks what is adsorbed. Each fragment is alone in its cell on a clean face, where a film that grows is crowded and rough. Energies are electronic, with no zero-point energy unless they say so. Against 9 binding energies of H, O and small molecules on Ru, Rh and Ir, derived from measurements, the mean absolute error was 0.33 eV (29% of the mean size) in rev-vdW-DF2, 0.49 (43%) in r²SCAN+rVV10, 0.33 (29%) in optB88-vdW and 0.29 (25%) in RPBE. In rev-vdW-DF2, all of them were too strong. RPBE's error is mostly that of NH₃ and two alkanes, which it binds too weakly or not at all. In rev-vdW-DF2, 7 differences between them of over 0.2 eV (0.61 on average) were 25% off, and 100% had the right sign. So rev-vdW-DF2 missed our pass mark (0.2 eV and 25%, with differences under 50% off and 85% right in sign). Trends between faces are barely tested. No measured case had a halogen, a precursor or a large ligand, or was on Mo or a compound. In all 26 whole reactions that were checked against tabulated enthalpies (of metal halides, carbonyls and RuO₄), all four methods put the way from the gaseous precursor to the film too far uphill, by a mean 1.6 to 1.9 eV a molecule (47% to 57% of the mean size). Their spread doesn't show this error, and how it's shared among the steps is unknown."], "members": [{"member": "NiAl(100)", "rev-vdW-DF2": -0.28, "r²SCAN+rVV10": -0.29, "RPBE": -0.49}, {"member": "NiAl(110)", "rev-vdW-DF2": 0.86, "r²SCAN+rVV10": 0.91, "optB88-vdW": 0.9, "RPBE": 0.53}, {"member": "Ni₂Al₃(10-11)", "rev-vdW-DF2": -0.09, "r²SCAN+rVV10": -0.07, "optB88-vdW": -0.05, "RPBE": -0.14}, {"member": "η₂-CuAl(001)", "rev-vdW-DF2": -0.16, "r²SCAN+rVV10": -0.16, "optB88-vdW": -0.12, "RPBE": -0.21}, {"member": "θ-CuAl₂(001)", "rev-vdW-DF2": 0.23, "r²SCAN+rVV10": 0.24, "optB88-vdW": 0.28, "RPBE": 0.17}, {"member": "θ-CuAl₂(101)", "rev-vdW-DF2": 0.15, "r²SCAN+rVV10": 0.08, "RPBE": 0.1}]}, {"quantity": "the barrier, as the rise from the reactants to the highest of them, the top and the products, in eV"}]}